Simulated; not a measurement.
{"material": "amorphous SiO₂/largely crystalline HfO₂ with an oxide layer of 50% B and 50% Mo", "family": "dipole layers between amorphous silica and largely crystalline hafnia", "design": {"dopant": "Mo", "codopant": "B", "share": 50}, "added_cations_1e14_per_cm2": {"B": 3.63, "Mo": 3.63}, "method": "Learned potentials made this structure. NEP89 quenched the two films, and PET-MAD relaxed them, and then, with every mass set to 25 u, melted the middle of the stack at 5000 K, held it at 3200 K for 4.5 ps, cooled it to 1400 K in 9 ps and then to 100 K, and relaxed it. r²SCAN at 500 eV (PAW, Γ point, dipole correction) then relaxed it for up to 12 steps, towards 0.12 eV/Å. Atoms tagged 0 stayed where the potentials put them, and those tagged 2 moved as one body. The undoped stacks' and crystalline oxides' values were calculated beforehand in the DFT code, with the same PAW files. A threshold shift is the vacuum step of a blank, which is the same stack with a layer of HfO₂, less this stack's.", "check_against_measurements": "This method missed its check: for six elements, differences between mean shifts were 0.32 V off, where 0.25 was allowed and predicting no change gives 0.44. That supports a large change's direction, and not its size. The other quantities are unchecked. No measured shift was compared for B. No measured shift was compared for Mo.", "limits": "There is no silicon channel, gate metal or fixed charge, and the layer was put at the interface by hand. The potentials have no explicit long-range electrostatics. PET-MAD's energies favour large dipoles more than r²SCAN's do, so it probably exaggerates differences between layers. The slab's free faces can set its gap. The melt's height is fixed by an assumed volume for each oxide, which the added thickness mostly repeats.", "note": "This is one small glass. Its step scatters from glass to glass by 0.6 to 1.2 V, depending on the layer, so only the mean of many is a prediction. A state's shares are as the DFT code divides it among the atoms, and another division would give other shares.", "zero_of_the_shifts": "The blank only adds HfO₂ to HfO₂, which should shift nothing, yet its vacuum step lies 0.26 ± 0.05 V from that of the stack with no layer, for an unknown cause. So the zero of these shifts is unsure by about that much, and those from the blank were mostly more negative than the measured ones. This layer's mean shift is negative from the blank and positive from the stack with no layer, so the calculation doesn't show which way it moves a threshold.", "threshold_shift_of_all_cells_V": {"mean": -0.224, "standard_error": 0.072, "cells": 122, "mean_from_the_stack_with_no_layer": 0.048}, "r2SCAN": {"vacuum_step_hafnia_less_silica_eV": -1.743, "slab_gap_eV": 2.342, "highest_filled_state_shares": {"Si": 0.0, "O": 0.95, "Hf": 0.05, "B": 0.0, "Mo": 0.0}, "lowest_empty_state_shares": {"Si": 0.0, "O": 0.39, "Hf": 0.03, "B": 0.01, "Mo": 0.57}, "threshold_shift_V": 0.216, "largest_force_left_eV_per_angstrom": 0.111, "dopants": {"B": {"effective_coordination_number": 2.97, "oxygen_bond_angstrom": 1.368, "share_of_its_oxygens_on_Si": 0.27, "share_of_its_oxygens_on_Hf": 0.55}, "Mo": {"effective_coordination_number": 3.7, "oxygen_bond_angstrom": 1.781, "share_of_its_oxygens_on_Si": 0.0, "share_of_its_oxygens_on_Hf": 0.6}}, "Si_O_Si_bridges": 46, "oxygens_on_one_Si": 4, "O_O_bonds": 0}, "structure_from_the_learned_potentials": {"cell_angstrom": [10.5, 10.5, 30.0], "elements": "Si O O O O O O O O O Si O Si O O Si Si Si O O O O Si O O O O O Si O O Si O O O Si Si O O O O O O O O Si O Si O O Si Si Si O Si Si Si Si O O Si O O Si O O O Si O O Si O O O Hf Hf Hf O O Hf Hf O O O O Hf O O O Hf O O Hf O O O Hf O O Hf Hf Hf O Hf O O O O Hf O Hf O O O Hf Hf O O O O Hf O Hf O Hf O O O O Hf O O O O O O O Hf O O O O Hf Hf B Mo Mo O O B O O O O O O O B O Mo O O O O O Mo B O O O", "tags": "10111111100010110000100100100100111111000100100010111111100011001100011121121111111122221112121212122121122122222111212221212212122211211121122211111111111111111111111111", "positions_angstrom": [[6.716, 4.257, 11.782], [1.604, 3.578, 8.74], [8.985, 1.749, 9.527], [9.84, 3.893, 10.466], [7.762, 5.431, 12.093], [8.194, 9.846, 10.116], [7.162, 10.348, 12.641], [5.877, 4.639, 10.425], [5.707, 9.3, 10.598], [5.848, 6.997, 9.102], [1.526, 3.075, 7.207], [8.261, 9.441, 5.475], [9.02, 2.55, 10.911], [1.726, 1.472, 7.141], [2.076, 7.274, 12.267], [0.925, 6.846, 11.202], [8.939, 3.014, 6.122], [4.393, 4.19, 7.149], [9.164, 0.213, 7.598], [5.529, 4.785, 6.09], [4.071, 0.754, 10.79], [5.599, 0.946, 6.304], [9.341, 0.075, 5.981], [10.001, 6.732, 11.942], [7.541, 5.536, 7.66], [2.897, 3.779, 6.543], [3.78, 2.683, 12.374], [0.413, 10.182, 5.719], [8.28, 0.438, 8.919], [4.787, 7.488, 12.836], [4.138, 5.215, 8.381], [7.196, 8.347, 6.108], [1.373, 5.414, 10.582], [7.658, 7.998, 11.888], [0.896, 0.132, 10.211], [0.907, 1.234, 11.409], [1.537, 9.279, 9.572], [5.786, 4.089, 13.097], [1.435, 9.415, 7.959], [3.192, 10.084, 6.071], [8.231, 4.339, 5.418], [9.9, 1.591, 11.911], [5.116, 2.912, 7.844], [6.744, 0.899, 8.634], [8.43, 6.68, 9.803], [7.1, 5.345, 6.1], [7.702, 2.66, 7.145], [7.386, 6.855, 8.604], [3.06, 9.02, 10.072], [7.171, 6.848, 5.42], [0.948, 3.924, 10.175], [4.951, 5.754, 9.673], [3.544, 1.095, 12.293], [7.567, 2.906, 11.497], [4.394, 9.927, 9.913], [8.478, 6.7, 11.43], [7.157, 9.411, 11.311], [1.708, 10.411, 6.703], [7.702, 8.119, 7.637], [9.097, 1.572, 5.33], [4.212, 3.839, 13.388], [3.42, 5.217, 13.117], [4.488, 10.1, 8.3], [6.295, 1.896, 7.442], [0.741, 7.959, 10.037], [1.957, 0.703, 12.508], [5.653, 8.899, 6.125], [4.717, 10.113, 6.691], [10.487, 3.394, 6.632], [1.532, 2.677, 11.01], [3.548, 6.594, 12.28], [3.922, 6.311, 10.743], [4.76, 5.95, 24.67], [9.221, 7.509, 20.254], [5.282, 5.831, 18.868], [6.199, 9.454, 23.143], [0.018, 2.927, 19.2], [7.335, 8.18, 16.525], [3.709, 9.824, 20.685], [5.238, 0.705, 20.427], [3.171, 7.841, 20.6], [5.806, 0.987, 18.598], [6.321, 2.346, 21.086], [4.072, 3.312, 17.623], [2.318, 5.952, 24.619], [0.948, 2.453, 23.138], [10.011, 9.452, 24.67], [5.084, 0.703, 22.852], [3.783, 5.534, 20.262], [3.751, 10.48, 15.416], [4.73, 9.358, 16.964], [10.333, 7.703, 22.855], [6.628, 10.096, 16.879], [5.085, 7.701, 22.856], [5.977, 9.001, 14.286], [10.334, 4.203, 22.854], [3.359, 7.819, 16.858], [2.318, 2.453, 24.611], [7.5, 0.05, 15.036], [8.864, 4.201, 24.247], [6.202, 2.452, 23.148], [7.28, 4.014, 20.585], [10.011, 5.952, 24.67], [7.094, 7.882, 20.406], [4.54, 6.297, 17.177], [5.084, 4.201, 22.856], [2.36, 0.7, 22.656], [2.497, 1.545, 15.797], [0.95, 5.953, 23.144], [2.318, 9.456, 24.616], [3.612, 4.2, 24.244], [7.569, 2.455, 24.626], [7.612, 4.198, 22.663], [1.237, 6.466, 20.762], [2.768, 3.847, 20.524], [0.971, 10.416, 17.429], [7.612, 0.708, 22.663], [1.117, 2.497, 20.988], [7.611, 7.702, 22.662], [4.759, 9.451, 24.667], [3.612, 0.7, 24.242], [6.182, 3.973, 18.93], [6.198, 5.951, 23.146], [1.698, 3.762, 15.859], [3.613, 7.701, 24.245], [7.569, 9.456, 24.616], [6.378, 9.612, 21.076], [2.362, 4.204, 22.657], [0.098, 8.796, 18.277], [8.864, 7.702, 24.246], [10.012, 2.451, 24.667], [10.333, 0.702, 22.852], [6.573, 5.89, 20.974], [9.915, 3.324, 17.219], [4.76, 2.45, 24.67], [3.644, 2.069, 20.49], [2.419, 7.757, 18.766], [1.976, 0.54, 20.394], [7.569, 5.953, 24.618], [2.522, 0.379, 18.516], [5.263, 1.192, 16.117], [2.362, 7.702, 22.661], [0.949, 9.452, 23.142], [8.865, 0.702, 24.246], [6.922, 9.981, 13.953], [0.723, 5.13, 16.614], [0.277, 7.398, 19.449], [7.193, 6.715, 18.529], [7.746, 1.44, 17.214], [4.887, 8.231, 13.97], [1.199, 9.216, 20.892], [4.217, 0.326, 13.524], [10.023, 5.45, 15.512], [9.095, 3.856, 20.076], [1.644, 4.002, 18.89], [1.834, 6.453, 16.336], [5.083, 7.673, 19.815], [2.705, 2.854, 15.534], [0.013, 6.055, 18.274], [9.037, 2.074, 16.119], [3.81, 3.334, 14.873], [7.406, 9.029, 18.657], [3.83, 8.276, 14.832], [8.677, 2.741, 14.628], [2.121, 9.412, 16.183], [5.608, 2.615, 17.326], [7.373, 7.889, 17.811], [6.505, 3.677, 16.346], [10.252, 0.776, 16.005], [0.136, 0.974, 19.081]]}, "structure_after_r2SCAN": {"cell_angstrom": [10.5, 10.5, 30.0], "elements": "Si O O O O O O O O O Si O Si O O Si Si Si O O O O Si O O O O O Si O O Si O O O Si Si O O O O O O O O Si O Si O O Si Si Si O Si Si Si Si O O Si O O Si O O O Si O O Si O O O Hf Hf Hf O O Hf Hf O O O O Hf O O O Hf O O Hf O O O Hf O O Hf Hf Hf O Hf O O O O Hf O Hf O O O Hf Hf O O O O Hf O Hf O Hf O O O O Hf O O O O O O O Hf O O O O Hf Hf B Mo Mo O O B O O O O O O O B O Mo O O O O O Mo B O O O", "tags": "10111111100010110000100100100100111111000100100010111111100011001100011121121111111122221112121212122121122122222111212221212212122211211121122211111111111111111111111111", "positions_angstrom": [[6.756, 4.267, 11.746], [1.604, 3.578, 8.74], [8.993, 1.723, 9.558], [9.867, 3.865, 10.489], [7.784, 5.45, 12.079], [8.216, 9.783, 10.044], [7.311, 10.434, 12.528], [5.9, 4.639, 10.402], [5.712, 9.37, 10.609], [5.848, 6.997, 9.102], [1.526, 3.075, 7.207], [8.261, 9.441, 5.475], [9.049, 2.526, 10.937], [1.726, 1.472, 7.141], [2.089, 7.296, 12.265], [0.96, 6.806, 11.199], [8.939, 3.014, 6.122], [4.393, 4.19, 7.149], [9.164, 0.213, 7.598], [5.529, 4.785, 6.09], [4.091, 0.853, 10.78], [5.599, 0.946, 6.304], [9.341, 0.075, 5.981], [10.02, 6.765, 11.918], [7.541, 5.536, 7.66], [2.897, 3.779, 6.543], [3.66, 2.828, 12.404], [0.413, 10.182, 5.719], [8.28, 0.438, 8.919], [4.792, 7.646, 12.764], [4.138, 5.215, 8.381], [7.196, 8.347, 6.108], [1.416, 5.337, 10.683], [7.65, 8.011, 11.865], [0.831, 0.014, 10.279], [0.904, 1.161, 11.426], [1.548, 9.236, 9.567], [5.832, 4.08, 13.056], [1.435, 9.415, 7.959], [3.192, 10.084, 6.071], [8.231, 4.339, 5.418], [9.917, 1.57, 11.95], [5.116, 2.912, 7.844], [6.744, 0.899, 8.634], [8.443, 6.68, 9.792], [7.1, 5.345, 6.1], [7.702, 2.66, 7.145], [7.386, 6.855, 8.604], [3.073, 9.086, 10.107], [7.171, 6.848, 5.42], [0.969, 3.876, 10.189], [4.956, 5.753, 9.666], [3.551, 1.22, 12.275], [7.597, 2.91, 11.499], [4.4, 9.997, 9.92], [8.493, 6.722, 11.415], [7.189, 9.426, 11.258], [1.708, 10.411, 6.703], [7.702, 8.119, 7.637], [9.097, 1.572, 5.33], [4.266, 3.932, 13.395], [3.533, 5.353, 13.21], [4.488, 10.1, 8.3], [6.295, 1.896, 7.442], [0.836, 7.846, 9.964], [2.008, 0.699, 12.514], [5.653, 8.899, 6.125], [4.717, 10.113, 6.691], [10.487, 3.394, 6.632], [1.535, 2.571, 10.944], [3.584, 6.674, 12.278], [3.942, 6.309, 10.756], [5.381, 6.229, 24.708], [9.793, 7.876, 20.306], [5.882, 6.096, 18.873], [6.82, 9.732, 23.182], [0.564, 3.241, 19.335], [7.85, 8.444, 16.505], [4.293, 10.096, 20.722], [5.824, 0.978, 20.468], [3.769, 8.099, 20.63], [6.316, 1.263, 18.606], [6.913, 2.614, 21.12], [4.542, 3.587, 17.758], [2.939, 6.231, 24.657], [1.569, 2.732, 23.177], [10.632, 9.731, 24.708], [5.705, 0.982, 22.891], [4.379, 5.796, 20.282], [4.155, 10.655, 15.428], [5.232, 9.551, 16.9], [10.954, 7.982, 22.894], [7.086, 10.335, 16.847], [5.706, 7.98, 22.895], [6.099, 9.141, 14.151], [10.955, 4.482, 22.892], [3.833, 8.015, 16.906], [2.939, 2.732, 24.65], [7.655, 0.166, 14.911], [9.486, 4.48, 24.286], [6.823, 2.731, 23.187], [7.829, 4.306, 20.625], [10.632, 6.231, 24.708], [7.681, 8.176, 20.411], [5.096, 6.56, 17.211], [5.705, 4.48, 22.894], [2.981, 0.979, 22.695], [2.84, 1.687, 16.021], [1.57, 6.232, 23.182], [2.939, 9.735, 24.655], [4.233, 4.479, 24.283], [8.19, 2.734, 24.664], [8.233, 4.477, 22.701], [1.833, 6.794, 20.801], [3.36, 4.123, 20.542], [1.55, 10.854, 17.445], [8.233, 0.987, 22.702], [1.716, 2.782, 21.043], [8.232, 7.981, 22.7], [5.38, 9.73, 24.706], [4.233, 0.98, 24.28], [6.768, 4.239, 18.941], [6.82, 6.23, 23.184], [1.955, 3.89, 16.013], [4.234, 7.98, 24.284], [8.19, 9.735, 24.655], [6.978, 9.896, 21.105], [2.983, 4.483, 22.696], [0.716, 9.168, 18.358], [9.484, 7.981, 24.284], [10.634, 2.73, 24.706], [10.954, 0.981, 22.89], [7.165, 6.181, 21.001], [10.261, 3.761, 17.444], [5.381, 2.729, 24.709], [4.229, 2.344, 20.538], [2.975, 8.02, 18.815], [2.563, 0.82, 20.437], [8.19, 6.232, 24.657], [3.11, 0.658, 18.575], [5.614, 1.458, 16.145], [2.982, 7.981, 22.7], [1.57, 9.731, 23.18], [9.486, 0.981, 24.285], [7.075, 10.096, 13.841], [1.137, 5.411, 16.732], [0.86, 7.782, 19.511], [7.768, 6.998, 18.53], [8.167, 1.704, 17.086], [5.004, 8.371, 13.888], [1.774, 9.5, 20.929], [4.334, 0.557, 13.514], [10.474, 5.8, 15.612], [9.674, 4.153, 20.263], [2.159, 4.317, 18.963], [2.391, 6.574, 16.4], [5.666, 7.937, 19.839], [2.956, 3.0, 15.667], [0.55, 6.416, 18.329], [9.512, 2.531, 16.23], [4.007, 3.437, 14.917], [7.934, 9.314, 18.635], [4.046, 8.429, 14.853], [9.187, 3.159, 14.716], [2.585, 9.635, 16.315], [6.029, 2.853, 17.334], [7.914, 8.169, 17.797], [6.894, 3.941, 16.357], [10.699, 1.229, 16.092], [0.71, 1.299, 19.13]]}, "run_times": ["melt and quench of 2 cells with the learned potential PET-MAD, 64 runs (170 atoms): 2,168 to 5,358 s each on 4 vCPUs (AMD EPYC, Intel Xeon).", "r²SCAN relaxation, 128 runs (170 atoms): 112 to 1,341 s each on 16 vCPUs (AMD EPYC, Intel Xeon).", "HSE06 single point, 4 runs (170 atoms): 652 to 922 s each on 16 vCPUs (AMD EPYC, Intel Xeon)."]}